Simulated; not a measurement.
{"formula": "Co8Cu", "space_group": "I4/mmm", "property": "electric field gradients and quadrupole couplings", "method": {"name": "r²SCAN", "program": "dft", "known_error": "In our tests on 74 crystals, none a known magnet or with a U, 83 quadrupole couplings lay typically 10% from the measured ones, but small ones can be far off, and in four salts with nearly degenerate d orbitals Fe's Mössbauer splittings were mostly 1.6 to 3 times too large."}, "notes": ["The gradients are for atoms at rest. Vzz is the tensor's principal value of largest size. A coupling is the size of eQVzz/h, for the isotope's tabulated quadrupole moment Q (Stone, IAEA, INDC(NDS)-0833, 2021). A site's number counts its element's sites in the structure's order.", "The gradients are those of the magnetic state, whose order, uneven filling of the orbitals or slight distortion can give a site a gradient or an asymmetry that the structure's symmetry forbids. Where it makes a site's atoms differ, the largest is given. An NQR line leaves out the hyperfine field of that order, which would split it.", "The remaining notes are on the crystal's structure and ground state.", "r²SCAN puts the magnetic metals Cr, Fe and Co too low in energy beside many of their compounds, so one that has been made can seem unstable, most of all where that element is among its competing phases.", "r²SCAN can give a metal moments that are too large, or that the real one lacks, and can choose the wrong order."], "caution": "Some of these results are doubtful; see the notes after them.", "values": {"sites": {"Co1": {"Vzz_1e21_V_per_m2": 1.11, "asymmetry": 0.88, "isotope": "59Co", "quadrupole_coupling_size_MHz": 11.3, "highest_NQR_line_MHz": 2.22}, "Co2": {"Vzz_1e21_V_per_m2": -0.92, "asymmetry": 0.83, "isotope": "59Co", "quadrupole_coupling_size_MHz": 9.31, "highest_NQR_line_MHz": 1.85}, "Cu": {"Vzz_1e21_V_per_m2": -1.1, "asymmetry": 0.0, "Vzz_axis": "along c", "isotope": "63Cu", "quadrupole_coupling_size_MHz": 5.84, "highest_NQR_line_MHz": 2.92}}}, "structure": {"cell": {"a": 7.435, "c": 3.549}, "sites": [["Co", "8h", 0.3314, 0.3314, 0], ["Co", "8i", 0.3354, 0, 0], ["Cu", "2a", 0, 0, 0]], "relaxed_in": "r²SCAN", "starting_structure": "a calculated one from the Alexandria database"}, "ground_state": {"method": "r²SCAN", "program": "dft", "energy_above_hull_meV_per_atom": 53, "magnetic_order": "ferromagnetic"}, "notes_on_the_results": {"notes": ["By Löwdin's projections, Cu's d orbitals hold 9.71 electrons, and dxy + dx²−y² − (dxz + dyz)/2 − dz² is −0.01, with z along the axis of Vzz. These counts move charge from anions to cations, so they compare only between sites with like neighbours, and to about 0.03 electron. A positive imbalance makes Vzz more positive, but uneven p orbitals, which aren't counted, often outweigh it.", "At Co1 and Co2, a coarser mesh of k-points may change the gradient by up to a quarter, or by 0.04 × 10²¹ V/m² where it is small.", "Where the asymmetry is near 1, Vzz's sign and axis say little."]}, "run_times": {"this_property": ["r²SCAN single point with electric field gradients, 2 runs (9 atoms, spin-polarised): 43 s (2,187 k-points) and 82 s (3,993 k-points) on 16 vCPUs (AMD EPYC).", "r²SCAN single point (9 atoms, 1,029 k-points, spin-polarised): 2.2 min on 4 vCPUs (AMD EPYC).", "Together these used 42 vCPU-minutes."]}}